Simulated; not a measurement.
{"formula": "InTi3N2", "space_group": "P6_3/mmc", "property": "orbital make-up of the electronic states", "method": {"name": "r²SCAN, with Löwdin's projections of the states", "program": "our DFT code", "known_error": "In our tests on 61 crystals, our DFT code and VASP agreed within 0.05 eV on a centre and 1 point on a share nine times in ten, but another choice of orbitals often changes a share by 10 to 60% of itself, and typically moves a centre by 0.1 eV, or by 0.3 for an early metal's d and 0.7 for a metal's p."}, "notes": ["Our DFT code projects the states on free atoms' orbitals, made orthogonal by Löwdin's method, and our own script averages over energy, so counts and shares are approximate.", "A shell's centre is the mean energy of the middle 80% of its filled states, over all its element's atoms, and its marks are the means around their 10% and 90% points. Its count includes its share of the bonds, so a formally empty shell has one too.", "What a shell has below the lowest energy that is counted, as in the 2s bands of N, O and F, is left out, so its count can be short.", "Energies are from the Fermi level, and states are counted down to −12 eV, or −17 for In 5s. A shell may have gaps between its marks, so its centre is a mean and needn't be a level. Weight in a distant band can pull a mark far out, and the centre too.", "Densities of states are of both spins, and are converged to about 5%, except beside narrow peaks and in dips. Those at the Fermi level are averaged over about 0.1 eV, so beside a steep edge they take in its tail.", "The rest of the states lies in shells that aren't named, such as most elements' outer s, or in no orbital, as between the atoms. Most metals' empty p shells aren't projected on, so their neighbours' counts and shares take in part of that weight.", "These states are calculated without spin–orbit coupling, which would split In 5p."], "values": {"filled_shells": {"In 5s": {"electrons_per_atom": 1.1, "centre_eV": -6.06, "lower_mark_eV": -9.4, "upper_mark_eV": -2.3}, "In 5p": {"electrons_per_atom": 2.3, "centre_eV": -3.4, "lower_mark_eV": -7.6, "upper_mark_eV": -1.3}, "Ti 3d": {"electrons_per_atom": 2.7, "centre_eV": -2.98, "lower_mark_eV": -6.4, "upper_mark_eV": -0.3}, "N 2p": {"electrons_per_atom": 4.2, "centre_eV": -5.68, "lower_mark_eV": -7.1, "upper_mark_eV": -4.6}}, "states_at_the_fermi_level_per_eV_per_atom": 0.54, "mean_states_per_eV_per_atom_in_ranges_from_the_fermi_level": {"−1.5 to 0 eV": 0.36, "−0.3 to 0 eV": 0.52, "0 to 0.3 eV": 0.55, "0 to 1.5 eV": 0.68}, "shares_at_the_fermi_level_percent": {"Ti 3d": 87, "N 2p": 7, "In 5p": 3, "the rest": 3}, "states_at_the_fermi_level_per_eV_per_atom_of_its_element": {"In 5s": 0.007, "In 5p": 0.089, "Ti 3d": 0.95, "N 2p": 0.11}}, "structure": {"cell": {"a": 3.054, "c": 18.824}, "sites": [["In", "2b", 0, 0, 0.25], ["Ti", "2a", 0, 0, 0], ["Ti", "4f", "1/3", "2/3", 0.1225], ["N", "4f", "1/3", "2/3", 0.5659]], "relaxed_in": "r²SCAN", "starting_structure": "a calculated one from the Open Quantum Materials Database"}, "ground_state": {"method": "r²SCAN", "program": "our DFT code", "energy_above_hull_meV_per_atom": 19, "magnetic_order": "none"}, "notes_on_the_results": {"notes": ["Within 1.5 eV of the Fermi level the density of states, per eV and atom and averaged over about 0.1 eV, is highest (0.99) at the upper end of that range. Within 1.5 eV of the Fermi level it is lowest (0.26) at −0.70 eV."]}, "run_times": {"this_property": ["Our DFT code, r²SCAN single point with density of states (12 atoms, 507 k-points, 2,500-point k-mesh for the density of states): 13 s on 16 vCPUs (AMD EPYC)."]}}